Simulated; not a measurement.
{"formula": "LiAl(PO4)(OH)", "space_group": "P-1", "property": "the electronic and static permittivities, Born charges and optical vibrations at Γ", "method": {"name": "the dielectric response, starting from the crystal as relaxed in LDA", "program": "our DFT code", "run_in": "LDA", "as_run": ["Our DFT code calculated the response to a field and the vibrations at Γ by perturbation theory in LDA, for the relaxed crystal."], "by_quantity": ["birefringence: LDA, of the electrons alone, at long wavelengths; in size", "refractive index: LDA, of the electrons alone, at long wavelengths"], "in_general": "Perturbation theory gives the electronic permittivity and, except in most magnets, the Born charges. Where it can't take the ground state's functional, another stands in. Harmonic vibrations give the ions' part. Against measurements, r²SCAN's electronic permittivity was typically 5% off (HSE06's 2%), at worst 31% high or 66% low, and the top frequency 3%. Across 120 crystals, r²SCAN's static permittivity was typically 4% off below 20, and 21% above. Our DFT code gives the electrons' response and force constants. A repeat uses VASP. Our own scripts take slopes where runs give only forces or Berry phases, impose symmetry and sum rules, find the modes, and apply Gonze and Lee's formulas."}, "notes": ["Our DFT code calculated the response to a field and the vibrations at Γ by perturbation theory in LDA, for the relaxed crystal."], "values": {"electronic_permittivity": 2.81, "static_permittivity": 7.1, "refractive_index": 1.678, "birefringence": 0.035, "lowest_optical_vibration_at_Γ_in_cm⁻¹": 139, "highest_vibration_at_Γ_without_the_longitudinal_shift_in_cm⁻¹": 3259, "highest_vibration_at_Γ_with_the_longitudinal_shift_in_cm⁻¹": 3299}, "structure": {"cell": {"a": 4.962, "b": 5.15, "c": 6.944, "alpha": 106.35, "beta": 109.16, "gamma": 98.21}, "sites": [["Li", "2i", 0.2504, 0.6109, 0.182], ["Al", "1a", 0, 0, 0], ["Al", "1b", 0, 0, 0.5], ["H", "2i", 0.3549, 0.0728, 0.349], ["P", "2i", 0.3256, 0.6401, 0.7686], ["O", "2i", 0.114, 0.6691, 0.889], ["O", "2i", 0.1444, 0.9616, 0.2758], ["O", "2i", 0.2665, 0.7928, 0.605], ["O", "2i", 0.3057, 0.3306, 0.661], ["O", "2i", 0.3555, 0.2382, 0.0656]], "relaxed_in": "LDA", "starting_structure": "a measured one from the Crystallography Open Database"}, "notes_on_the_results": {"notes": ["Electronic permittivity ε∞, with the ions held: principal values of 2.76, 2.80 and 2.88, with a mean of 2.81. Well below the gap and above the vibrations, the mean gives a refractive index of 1.678, and the birefringence is 0.035.", "Born charges in e, as means over directions, with their range over an element's sites: Li +1.09, Al +3.10 to +3.22, H +0.63, P +3.45, O −1.73 to −1.54.", "Static permittivity, with the ions free and the cell held: principal values of 6.59, 7.16 and 7.54, with a mean of 7.10. Of the 4.28 that the ions add to the mean, 0.56 comes from the vibration at 464 cm⁻¹ (kinetic energy 51% O and 35% Al), 0.55 from that at 455 cm⁻¹ (53% O and 33% Al) and 0.41 from that at 377 cm⁻¹ (60% Al and 28% O). The lowest vibration that adds 0.1 or more is at 193 cm⁻¹ (77% O and 13% Li), and adds 0.14. The polar vibrations' mean frequency, weighted by what each adds and taken over inverse squares, is 389 cm⁻¹.", "Optical vibrations at Γ, without the longitudinal shift, run from 139 to 3259 cm⁻¹, and number 51. The lowest one's kinetic energy is 89% O, and the highest one's 94% H. With the field that a long polar wave brings, the highest frequency in any direction is 3299 cm⁻¹."]}, "run_times": {"this_calculation": ["Our DFT code, LDA DFPT Γ-point phonons, permittivity and Born charges with their ground state (18 atoms, 72 k-points, further k-points of its own for the field's response): 31 s on 16 vCPUs (Intel Xeon)."]}}